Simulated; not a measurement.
{"formula": "Ba3Te2Se", "space_group": "P-3m1", "property": "band gap's change with temperature", "method": {"name": "the non-adiabatic theory of Allen, Heine and Cardona, with r²SCAN's electrons and harmonic phonons from displaced atoms in a supercell, and a learned potential's thermal expansion", "program": "VASP 6.6.1, with our DFT code for the Born charges, the electronic permittivity and the expansion's effect on the gap; UPET 0.3.1 for the learned potentials; phonopy 4.13.0 to test the phonons; and our own scripts for the force constants, the longest polar waves, Fröhlich's estimate and the expansion", "known_error": "In our tests on tetrahedral group IV, III–V and II–VI semiconductors, 12 slopes near 300 K were typically 12% off measurement, mostly too gentle, and 15 zero-point shifts 40% off (most against the values in Miglio et al., arXiv:2011.12765), mostly too large in size, but other crystals may err far more: in LiH the method missed nearly all of the gap's measured fall from 0 to 300 K."}, "notes": ["Each shift, and each change of the cell, is from the static crystal, whose atoms are at rest. A band edge's shift is positive upward in energy. The edges' wave vectors are the ground state's, and a real or warm crystal may order its valleys otherwise. Excitons, spin–orbit coupling and the phonons' anharmonicity are left out.", "The thermal expansion is by the quasi-harmonic approximation to first order, in the learned potential PET-OMAD, on a structure that the potential relaxed and DFT didn't. Its strains are put on the cell that is given, and DFT gives their effect on the gap.", "Such potentials' expansions are typically 10 to 20% off measurement, and sometimes far more, and they often err on which axis expands more.", "The phonons were calculated in one supercell, of 54 atoms and with one wave vector for its electrons, and interpolated to a mesh of 20×20×8, with a correction for longer polar waves.", "A broadening of the levels by 20 meV leaves the polar phonons' part of the slope unsure by about 20%, and usually too steep.", "With Te, spin–orbit coupling can change an edge and its shift.", "The vibrations are calculated without rVV10, in the cell that was relaxed with it.", "Fröhlich's binding, αħω, is what the field of the polar phonons alone would give a carrier at its band edge, and is only for comparison. Its mass is the square of the mean of √m over directions and over the edge's bands, a polar phonon's energy from the edge.", "The gap at 300 K is the ground state's gap without spin–orbit coupling plus the shift, so it has that gap's error.", "The remaining notes are on the crystal's structure and ground state.", "The gap in r²SCAN+rVV10 is typically 20 to 30% too narrow, by our tests.", "With spin–orbit coupling a gap in r²SCAN+rVV10 is usually too narrow, so it needn't be nearer the real one than the gap without."], "caution": "Some of these results are doubtful; see the notes after them.", "values": {"slope_at_300_K_meV_per_K": -0.29, "zero_point_shift_meV": -75, "shift_at_300_K_meV": -135, "change_from_0_to_300_K_meV": -60, "band_gap_at_300_K_in_r²SCAN+rVV10_eV": 1.79, "by_vibrations_at_a_fixed_lattice": {"slope_at_300_K_meV_per_K": -0.41, "zero_point_shift_meV": -83, "shift_at_300_K_meV": -174}, "by_thermal_expansion": {"slope_at_300_K_meV_per_K": 0.12, "zero_point_shift_meV": 8, "shift_at_300_K_meV": 39}, "valence_edge_at_a_fixed_lattice": {"at": "Γ", "slope_at_300_K_meV_per_K": 0.3, "zero_point_shift_meV": 49, "shift_at_300_K_meV": 118}, "conduction_edge_at_a_fixed_lattice": {"at": "M", "slope_at_300_K_meV_per_K": -0.11, "zero_point_shift_meV": -34, "shift_at_300_K_meV": -56}, "frohlich_coupling": {"hole": 2.2, "electron": 1.9}, "frohlich_binding_meV": {"hole": 42, "electron": 35}, "frohlich_mass_m_e": {"hole": 0.62, "electron": 0.43}, "mean_electronic_permittivity": 5.2, "mean_static_permittivity": 11.6, "mean_polar_phonon_meV": 19, "mean_phonon_meV": 11, "rms_displacement_along_one_axis_pm": {"Se": {"0 K": 4.8, "300 K": 11.4}, "Te": {"0 K": 4.2, "300 K": 11.3}, "Ba": {"0 K": 4.1, "300 K": 11.2}}, "volume_change_in_a_learned_potential_percent": {"0 K": 0.34, "300 K": 1.61}, "axes_change_at_300_K_in_a_learned_potential_percent": {"a": 0.73, "c": 0.15}}, "structure": {"cell": {"a": 4.859, "c": 11.935}, "sites": [["Ba", "1a", 0, 0, 0], ["Ba", "2d", "1/3", "2/3", 0.3464], ["Te", "2d", "1/3", "2/3", 0.8269], ["Se", "1b", 0, 0, 0.5]], "relaxed_in": "r²SCAN+rVV10", "starting_structure": "a calculated one from the Open Quantum Materials Database"}, "ground_state": {"method": "r²SCAN+rVV10", "program": "our DFT code", "energy_above_hull_meV_per_atom": 11, "band_gap_eV": 1.93, "band_gap_with_spin_orbit_eV": 1.68, "magnetic_order": "none"}, "notes_on_the_results": {"notes": ["A second learned potential, PET-MAD, gives its own expansion, likewise of a structure that it relaxed, which moves the gap by +5 meV at 0 K and +25 meV at 300 K, with a slope of +0.077 meV/K.", "Halving that mesh moves the shifts at 0 and 300 K by 25 and 3 meV, and the slope by 0.13 meV/K, so they are rough.", "In VASP's runs for the vibrations, the gap between the wave vectors of the ground state's edges is 1.97 eV before any shift."]}, "run_times": {"this_property": ["Our DFT code, r²SCAN single point (6 atoms, 72 k-points): 6 s on 4 vCPUs (AMD EPYC).", "Our DFT code, r²SCAN DFPT permittivity and Born charges with their ground state (6 atoms, 72 k-points, further k-points of its own for the field's response): 33 s on 4 vCPUs (AMD EPYC).", "The learned potential PET-OMAD, relaxation, and quasi-harmonic phonons in supercells (6-atom unit cell): 38 s on 4 vCPUs (Intel Xeon).", "Our DFT code, r²SCAN+rVV10 single point, 7 runs (6 atoms, 243 k-points): 13 to 16 s each on 4 vCPUs (Intel Xeon), summing to 1.7 min.", "Our DFT code, r²SCAN+rVV10 single point with band energies, 7 runs (6 atoms, 50 k-points, bands at 15 k-points): 8 to 10 s each on 4 vCPUs (Intel Xeon), summing to 63 s.", "The learned potential PET-MAD, relaxation, and quasi-harmonic phonons in supercells (6-atom unit cell): 62 s on 4 vCPUs (AMD EPYC)."]}}